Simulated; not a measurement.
{"formula": "Fr2Np2O7", "space_group": "C2/m", "property": "refractive index and optical absorption", "method": {"name": "r²SCAN by independent particles, moved to HSE06's gap, without excitons, local fields, phonons or spin–orbit coupling", "program": "dft", "known_error": "We have no test on magnets, and in our tests on 54 other crystals with direct gaps over 1.2 eV, it missed the refractive index measured below the gap by 3% on average."}, "notes": ["Spin–orbit coupling, which is left out, splits a partly filled f shell, and may change the gap and this spectrum markedly.", "The onsets share the error of HSE06's gap. We have no test on such magnets, and in our tests on four magnetic dioxides of actinides HSE06 missed the measured gap by 0.3 eV on average.", "Coordinates of k are in the reciprocal axes of the conventional cell.", "The remaining notes are on the crystal's structure and ground state.", "Nearly all the compounds of Fr from which the hull is built are copies of like elements' compounds, so a missing competing phase is likelier than usual.", "A partly filled 5f shell has several states in r²SCAN, and a calculation can end in one that is up to 0.1 eV per atom above the lowest, with another gap and another ranking of the magnetic orders.", "The ground state's moments on neptunium are the spins alone, without the orbital moments that spin–orbit coupling brings. The real moments on neptunium, and their order, may be quite different, or they may vanish.", "r²SCAN puts the filled 5f levels of neptunium too high and the empty ones too low, so the real gap may be much wider than r²SCAN's, as it was by 1.5 to 2 eV in our tests of three dioxides.", "With spin–orbit coupling a gap in r²SCAN is usually too narrow, so it needn't be nearer the real one than the gap without.", "r²SCAN can choose the wrong magnetic order, or give one to a crystal that really has none."], "caution": "Some of these results are doubtful; see the notes after them.", "structure": {"cell": {"a": 14.321, "b": 4.392, "c": 7.679, "beta": 113.65}, "sites": [["Fr", "4i", 0.4, 0, 0.6019], ["Np", "4i", 0.1491, 0, 0.9909], ["O", "2a", 0, 0, 0], ["O", "4i", 0.093, 0, 0.7313], ["O", "4i", 0.2041, 0, 0.2504], ["O", "4i", 0.3103, 0, 0.0026]], "relaxed_in": "r²SCAN", "starting_structure": "a guess, made by putting other elements into another crystal's structure, with its cell estimated from like compounds, by learned potentials and a fit to DFT's volumes"}, "values": {"refractive_index_at_long_wavelengths": 1.92, "electronic_permittivity": 3.69, "refractive_index_at_589_nm": 1.97, "refractive_index_at_589_nm_by_polarisation": {"along b": 1.89, "perpendicular to the ab plane": 1.99, "along a": 2.04}, "birefringence_at_long_wavelengths": 0.128, "birefringence_at_589_nm": 0.149, "abbe_number": 24, "onset_of_direct_absorption_at_1_per_μm_eV": 3.47, "onset_above_band_gap_eV": 0.33, "onset_of_direct_absorption_at_10_per_μm_eV": 4.11, "direct_absorption_at_589_nm_per_μm": 0, "efficiency_of_an_ideal_solar_cell_0.5_μm_thick_by_direct_absorption_percent": 1.1}, "ground_state": {"method": "r²SCAN", "program": "dft", "energy_above_hull_meV_per_atom": 0, "magnetic_order": "antiferromagnetic"}, "notes_on_the_results": {"notes": ["Every transition is moved up by 1.94 eV, which makes the least direct gap 3.14 eV, as in HSE06. That is also its band gap.", "The transition across r²SCAN's least direct gap, at a point near k = (0, 0.09, 0.44), is forbidden or nearly so: its Kane energy 2|p|²/m is under 0.01 eV. No transition at that point up to 3.0 eV higher has a mean Kane energy of 1 eV.", "Direct absorption that is under 1 per μm, but can still matter in a thick piece, begins at the least direct gap of 3.14 eV.", "Some polarisation reaches 1 per μm at 3.46 eV, and at 4.77 eV all of them do, a spread of 1.31 eV. The first polarisation lies along b and the last perpendicular to the ab plane, 90° apart. In between, the strongest absorption falls back to 0.54 per μm, at 3.96 eV.", "Up to 10 eV, the mean ε₂, smoothed by 0.1 eV, has peaks of 2.2 at 4.5 eV, 2.6 at 5.9 eV and 3.1 at 8.7 eV.", "Sunlight (AM1.5G) offers 1.2 mA/cm² above the band gap of 3.14 eV, of which a film 500 nm thick on a mirror, with no reflection at its front, absorbs 0.4. With only the radiative loss of a perfect absorber with that gap, a film's efficiency would be 1.1%. That is as uncertain as the absorption near the edge.", "The shift exceeds the gap that it corrects, so the strength of the absorption near the edge is uncertain. Where that absorption is strong, the index is uncertain too, even at long wavelengths. In a magnet one shift for all transitions is crude, and those within an ion's own shell, which colour many such crystals, are missing. With Np, spin–orbit coupling could lower the edge by anything from almost nothing to about 1.2 eV, and no value from this spectrum is corrected for that. If p, d or f levels of Np form a band edge, spin–orbit coupling mixes them, which can brighten a weak or forbidden transition, though not one that parity forbids, and can shrink the spread between polarisations. r²SCAN misplaces the f levels of Np, so the transitions from or to them are unreliable."]}, "run_times": {"this_property": ["HSE06 single point with band energies, 2 runs (11 atoms, 36 k-points, bands at 4 k-points, spin-polarised): 5.6 to 6.3 min each on 16 vCPUs (Intel Xeon).", "PBEsol+U single point, 2 runs (11 atoms, 16 k-points, spin-polarised): 16 to 27 s each on 4 vCPUs (Intel Xeon).", "PBEsol+U search for the lowest filling of the orbitals (11 atoms, 16 k-points, spin-polarised, light settings): 43 s on 4 vCPUs (Intel Xeon).", "r²SCAN single point with independent-particle optics, 2 runs (11 atoms, 200 k-points, spin-polarised): 68 s (1 k-point for the optics, 40 empty bands) and 18 min (67 empty bands, k·p interpolation between the k-points) on 16 vCPUs (Intel Xeon).", "Together these used 8.4 vCPU-hours."]}}